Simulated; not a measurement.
{"formula": "TaMoCo4", "space_group": "P-3m1", "property": "magnetic moments under pressure", "method": {"name": "r²SCAN, from cells of slightly less and more volume with the shape and atoms relaxed, at 0 K", "program": "dft", "known_error": "In our tests of r²SCAN on three strongly magnetic metals, the net moment's fall with pressure was within 12% of the measured one in two of them, but three times too small in YFe₂, and in 29 crystals whose d ln m/d ln V was 1 or more, another meta-GGA found no magnetic order in half, and typically differed by a factor of two in the rest."}, "notes": ["The values leave out spin–orbit coupling.", "The remaining notes are on the crystal's structure and ground state.", "r²SCAN puts the magnetic metals Cr, Fe and Co too low in energy beside many of their compounds, so one that has been made can seem unstable, most of all where that element is among its competing phases.", "r²SCAN can give a metal moments that are too large, or that the real one lacks, and can choose the wrong order."], "caution": "Some of these results are doubtful; see the notes after them.", "structure": {"cell": {"a": 4.741, "c": 7.757}, "sites": [["Ta", "2d", "1/3", "2/3", 0.0698], ["Mo", "2d", "1/3", "2/3", 0.4505], ["Co", "1a", 0, 0, 0], ["Co", "1b", 0, 0, 0.5], ["Co", "6i", 0.1698, 0.8302, 0.7489]], "relaxed_in": "r²SCAN", "starting_structure": "a calculated one from the Alexandria database"}, "values": {"log_moment_slope_with_log_volume": 1.73, "hydrostatic_bulk_modulus_GPa": 216}, "ground_state": {"method": "r²SCAN", "program": "dft", "energy_above_hull_meV_per_atom": 61, "magnetic_order": "ferromagnetic"}, "notes_on_the_results": {"notes": ["With 2% less and more volume (steps of 0.02 in ln V), and the shape and atoms relaxed, in the same magnetic order, the pressure changes by +4.37 and −4.26 GPa, which is a bulk modulus of 216 GPa. Each 1% of volume changes a by 0.32% and c by 0.37%.", "The integral of the spin density's size, which is 1.38 μB per atom, changes by −4.14% when squeezed and by +2.80% when stretched, so d ln m/d ln V is 1.73. The net moment changes by −0.333 and +0.200 μB per formula unit.", "Its elastic constants didn't settle whether the structure is mechanically stable, and these results are for it with its symmetry kept."]}, "run_times": {"this_property": ["r²SCAN relaxation in a fixed cell, 5 runs (12 atoms, 756 k-points, spin-polarised, 3 steps): 39 to 74 s each on 16 vCPUs (Intel Xeon), summing to 4.4 min."]}}